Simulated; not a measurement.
{"formula": "NdNbO4", "space_group": "C2/c", "property": "phonon spectrum", "method": {"name": "harmonic phonons by finite displacements in r²SCAN", "program": "Our DFT code for the forces and phonopy 4.13 for the interpolation, with our own scripts for the force constants and sums", "known_error": "In our tests of r²SCAN on insulators without moments, the highest optical frequency at Γ, without any longitudinal shift, was typically 1.3% from the measured one (91 crystals) and the entropy at 298 K 1.2% (62), with nine in ten within about 6 and 4%, but one soft polar mode was 30% too low."}, "notes": ["The force constants are from frozen waves at 9 distinct wavevectors, on a superlattice that is at least 13 Å across.", "The LO–TO splitting is from Born charges and ε∞ found by perturbation theory in our DFT code with r²SCAN.", "The optical frequencies at Γ are without the shift of the longitudinal modes.", "The sums over the modes are given whether or not the crystal survives to each temperature, and leave out anharmonicity and thermal expansion.", "The sums also lack the part of the 4f electrons that are held in the core.", "An instability between the calculated wavevectors could be missed, as could a weak one to a uniform strain.", "The Debye temperature is that of a Debye spectrum with the same mean frequency, and can lie far from the usual one, which rests on the sound waves.", "The dispersion's lines are in the reciprocal axes of the conventional cell, and run from Γ up to the wave that doubles the primitive cell. A point with * is interpolated, which is least sure for the lowest branches, and can make a real mode imaginary. At ζ = 0 the longitudinal modes have their shift for that direction.", "Wavevectors q are in the reciprocal axes of the conventional cell. After ≡ comes the shortest equivalent one.", "Our tests of these vibrations against measurement had no crystal with a partly filled 4f shell in the core.", "The remaining notes are on the crystal's structure and ground state.", "Nd is calculated as trivalent, with its 4f electrons held in the core, so their moment and levels are left out. Its PAW file is pslibrary's, regenerated with an added f projector that was set by agreement with VASP.", "The gap in r²SCAN is usually too narrow, but the 4f levels that are left out, above all Pr's and Tb's, can really lie inside a wide gap, and make the real one narrower still."], "values": {"has_imaginary_modes": false, "highest_frequency_cm-1": 837, "optical_frequencies_at_gamma_cm-1": [108, 110, 118, 128, 163, 167, 172, 180, 187, 204, 208, 228, 233, 268, 303, 326, 333, 336, 351, 362, 405, 416, 434, 436, 512, 603, 635, 648, 661, 680, 687, 794, 810], "highest_longitudinal_frequency_at_gamma_cm-1": 837, "frequencies_at_zone_boundary_cm-1": {"q = (1/2, 1/2, 0)": [54, 98, 108, 115, 125, 135, 142, 146, 166, 175, 178, 195, 195, 210, 226, 232, 276, 297, 312, 338, 361, 363, 385, 411, 418, 422, 455, 466, 617, 640, 644, 656, 718, 784, 808, 812], "q = (1, 0, 0) ≡ (0, 1, 0)": [60, 69, 80, 99, 106, 114, 122, 142, 146, 158, 169, 184, 192, 226, 242, 244, 267, 299, 319, 320, 380, 392, 400, 405, 410, 412, 453, 488, 605, 647, 670, 684, 713, 734, 807, 825], "q = (1/2, 1/2, 1/2)": [69, 94, 101, 115, 128, 138, 156, 158, 166, 179, 183, 193, 213, 215, 232, 247, 291, 311, 313, 324, 360, 369, 382, 413, 421, 427, 441, 458, 615, 624, 653, 661, 695, 796, 799, 831], "q = (0, 0, 1/2)": [84, 84, 112, 112, 125, 125, 146, 146, 191, 191, 200, 200, 212, 212, 243, 243, 308, 308, 319, 319, 360, 360, 381, 381, 422, 422, 450, 450, 624, 624, 668, 668, 734, 734, 805, 805], "q = (1, 0, 1/2)": [91, 91, 99, 99, 122, 122, 145, 145, 186, 186, 201, 201, 208, 208, 231, 231, 310, 310, 326, 326, 358, 358, 394, 394, 428, 428, 449, 449, 629, 629, 654, 654, 735, 735, 810, 810]}, "dispersion_cm-1": {"(ζ, 0, 0)": {"ζ = 0": [0, 0, 0, 110, 112, 118, 128, 163, 172, 180, 183, 188, 204, 228, 233, 242, 268, 303, 326, 336, 351, 358, 376, 405, 416, 434, 436, 512, 633, 635, 648, 680, 687, 794, 802, 810], "ζ = 1/2*": [65, 79, 108, 119, 129, 131, 139, 149, 163, 175, 179, 190, 205, 216, 222, 244, 250, 302, 315, 339, 355, 383, 391, 398, 418, 418, 455, 464, 622, 632, 650, 653, 727, 779, 805, 814], "ζ = 1": [60, 69, 80, 99, 106, 114, 122, 142, 146, 158, 169, 184, 192, 226, 242, 244, 267, 299, 319, 320, 380, 392, 400, 405, 410, 412, 453, 488, 605, 647, 670, 684, 713, 734, 807, 825]}, "(0, ζ, 0)": {"ζ = 0": [0, 0, 0, 108, 110, 118, 128, 166, 167, 172, 180, 187, 204, 208, 233, 267, 287, 303, 326, 333, 336, 351, 362, 405, 416, 434, 472, 517, 603, 648, 661, 680, 687, 750, 810, 824], "ζ = 1/2*": [22, 44, 77, 98, 111, 113, 119, 152, 153, 173, 175, 181, 199, 222, 233, 260, 278, 299, 311, 332, 355, 371, 379, 405, 415, 430, 464, 502, 604, 645, 665, 688, 695, 745, 808, 825], "ζ = 1": [60, 69, 80, 99, 106, 114, 122, 142, 146, 158, 169, 184, 192, 226, 242, 244, 267, 299, 319, 320, 380, 392, 400, 405, 410, 412, 453, 488, 605, 647, 670, 684, 713, 734, 807, 825]}, "(0, 0, ζ)": {"ζ = 0": [0, 0, 0, 110, 118, 127, 128, 163, 172, 180, 181, 198, 204, 228, 229, 233, 268, 303, 326, 336, 336, 351, 391, 405, 416, 434, 436, 512, 635, 648, 659, 680, 687, 794, 803, 810], "ζ = 1/4": [55, 65, 110, 115, 133, 134, 156, 156, 167, 170, 174, 200, 218, 228, 232, 250, 252, 313, 314, 332, 344, 346, 397, 404, 413, 430, 438, 479, 624, 655, 656, 669, 695, 788, 801, 807], "ζ = 1/2": [84, 84, 112, 112, 125, 125, 146, 146, 191, 191, 200, 200, 212, 212, 243, 243, 308, 308, 319, 319, 360, 360, 381, 381, 422, 422, 450, 450, 624, 624, 668, 668, 734, 734, 805, 805]}}, "density_of_states": {"bin_width_cm-1": 50, "percent_of_modes": [1, 6, 14, 13, 10, 4, 9, 7, 11, 3, 0, 0, 6, 6, 2, 3, 5]}, "mean_frequency_cm-1": 353, "mean_frequency_by_element_cm-1": {"Nd": 143, "Nb": 263, "O": 428}, "debye_temperature_of_the_mean_frequency_K": 677, "widest_gap_cm-1": 86, "branch_groups": [{"branches": 28, "range_cm-1": [0, 517], "kinetic_energy_percent": {"O": 61, "Nd": 21, "Nb": 18}}, {"branches": 8, "range_cm-1": [603, 837], "kinetic_energy_percent": {"O": 87, "Nb": 13}}], "zero_point_energy_meV_per_atom": 65.6, "vibrational_free_energy_meV_per_atom": {"50 K": 65, "100 K": 64, "200 K": 54, "298 K": 36, "600 K": -54, "1000 K": -228}, "vibrational_entropy_J_per_K_mol_atoms": {"50 K": 1.4, "100 K": 5.3, "200 K": 13.7, "298 K": 20.6, "600 K": 35.6, "1000 K": 47.7}, "isochoric_heat_capacity_J_per_K_mol_atoms": {"50 K": 3.2, "100 K": 8.6, "200 K": 15.5, "298 K": 19.2, "600 K": 23.1, "1000 K": 24.2}, "isochoric_specific_heat_at_298_K_J_per_g_K": 0.382, "mean_on_site_force_constant_N_per_m": {"Nd": 214, "Nb": 616, "O": 213}, "rms_displacement_along_one_axis_at_298_K_Å": {"Nd": 0.068, "Nb": 0.069, "O": 0.09}, "rms_displacement_along_one_axis_at_0_K_Å": {"Nd": 0.031, "Nb": 0.034, "O": 0.058}, "rms_displacement_by_axis_at_298_K_Å": {"Nd": {"a": 0.072, "b": 0.064, "c": 0.073}, "Nb": {"a": 0.072, "b": 0.074, "c": 0.065}, "O": {"a": 0.096, "b": 0.086, "c": 0.094}}}, "structure": {"cell": {"a": 7.303, "b": 11.363, "c": 5.197, "beta": 131.76}, "sites": [["Nd", "4e", 0, 0.1284, 0.25], ["Nb", "4e", 0, 0.608, 0.25], ["O", "8f", 0.1527, 0.2928, 0.6598], ["O", "8f", 0.2421, 0.4665, 0.1852]], "relaxed_in": "r²SCAN", "starting_structure": "a measured one from the Crystallography Open Database"}, "ground_state": {"method": "r²SCAN", "program": "our DFT code", "energy_above_hull_meV_per_atom": 0, "magnetic_order_without_4f_moments": "none"}, "notes_on_the_results": {"notes": ["The zone's boundary is listed only where a wave doubles the cell. The softest mode there has 45% of its kinetic energy on Nd, 30% on Nb and 25% on O. O moves furthest."]}, "run_times": {"this_property": ["Our DFT code, r²SCAN single point, 21 runs (12 atoms, 96 k-points): 30 to 99 s each on 4 vCPUs (Intel Xeon), summing to 20 min.", "Our DFT code, r²SCAN single point, 100 runs: from 11 s (24 atoms, 48 k-points) to 75 s (48 atoms, 24 k-points) on 16 vCPUs, summing to 56 min.", "Our DFT code, r²SCAN DFPT permittivity and Born charges with their ground state (12 atoms, 60 k-points): 52 s on 16 vCPUs (AMD EPYC).", "phonopy, phonon spectrum and thermal properties from given force constants (12 atoms): 15 s on 4 vCPUs (Intel Xeon).", "phonopy, phonon density of states from given force constants (12 atoms): 7 s on 4 vCPUs (Intel Xeon).", "phonopy, phonon dispersion from given force constants (12 atoms): 2 s on 4 vCPUs (Intel Xeon).", "Together these used 16 vCPU-hours."]}}